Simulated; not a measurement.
{"formula": "CaMg3Zn", "space_group": "P2_1/m", "property": "plasma frequency and Fermi velocity", "method": {"name": "r²SCAN", "program": "The DFT code and BoltzTraP2 26.3.1", "known_error": "In our tests on 28 metals, its plasma frequencies missed the measured ones by 13% in the median and were mostly too high, most of all in the magnets Fe and FeSn, at 1.7 and 2.6 times the measured."}, "notes": ["BoltzTraP2 interpolated the bands from 4800 irreducible k-points. The sums over the Fermi surface are at 300 K, without spin–orbit coupling. The plasma frequency is Drude's, unscreened. All electrons are taken to have one mean free path λ, which isn't calculated. Correlations that make electrons heavier are left out."], "structure": {"cell": {"a": 7.421, "b": 4.118, "c": 8.27, "beta": 105.83}, "sites": [["Ca", "2e", 0.1842, 0.25, 0.1746], ["Mg", "2e", 0.0932, 0.25, 0.645], ["Mg", "2e", 0.6499, 0.25, 0.4759], ["Mg", "2e", 0.6573, 0.25, 0.0985], ["Zn", "2e", 0.4951, 0.25, 0.7514]], "relaxed_in": "r²SCAN", "starting_structure": "a calculated one from the Alexandria database"}, "values": {"plasma_frequency_eV": 4.84, "rms_fermi_velocity_1e5_m_per_s": 6.82, "resistivity_times_mean_free_path_1e-16_ohm_m2": 15.7, "lowest_plasma_frequency_eV": 4.02, "highest_plasma_frequency_eV": 5.78, "resistivity_times_mean_free_path_along_best_axis_1e-16_ohm_m2": 11.7, "resistivity_times_mean_free_path_along_worst_axis_1e-16_ohm_m2": 20.2}, "ground_state": {"method": "r²SCAN", "program": "dft", "energy_above_hull_meV_per_atom": 17, "magnetic_order": "none"}, "notes_on_the_results": {"notes": ["The plasma frequency is 5.78 eV along b, 4.55 at 7° from c and 4.02 at 7° from the normal to the bc plane, with a root mean square of 4.84. On their own k-mesh, these sums have 0.47 states per eV and atom at the Fermi level.", "The resistivity times λ is 11.7 × 10⁻¹⁶ Ω m² along b, 17.6 at 11° from [10−1] and 20.2 at 18° from [101], with a harmonic mean of 15.7."]}, "run_times": {"this_property": ["r²SCAN single point with band energies, 10 runs (10 atoms, 200 k-points): from 10 s (bands at 92 k-points) to 61 s (bands at 2,400 k-points) on 16 vCPUs (AMD EPYC), summing to 4.4 min.", "BoltzTraP2, band interpolation and Boltzmann transport, 4 runs (10 atoms, 8 bands): from 8 s (92 irreducible k-points) to 22 s (1,700 irreducible k-points) on 4 vCPUs (AMD EPYC), summing to 51 s.", "BoltzTraP2, band interpolation and Boltzmann transport (10 atoms, 8 bands, 4,800 irreducible k-points): 68 s on 32 vCPUs (Intel Xeon).", "Together these used 1.8 vCPU-hours."]}}